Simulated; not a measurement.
{"formula": "Lu4(Te4O10)(SO4)4", "space_group": "P-1", "property": "refractive index and optical absorption", "method": {"name": "r²SCAN by independent particles, moved to HSE06's gap, without excitons, local fields, phonons or spin–orbit coupling", "program": "dft", "known_error": "In our tests on 54 crystals with direct gaps over 1.2 eV, it missed the refractive index measured below the gap by 3% on average, while Abbe numbers were about a quarter too high, and absorption near the edge was often only half the measured."}, "notes": ["Local fields, which are strong in a molecule or a molecular ion, would lower the index most along its bonds, and can halve the birefringence. If p, d or f levels of Te form a band edge, spin–orbit coupling mixes them, which can brighten a weak or forbidden transition, though not one that parity forbids, and can shrink the spread between polarisations.", "r²SCAN puts lutetium's filled 4f level too high, so it may form the valence top here or mix into it, where a real crystal's doesn't.", "Coordinates of k are in the reciprocal axes of the conventional cell.", "The remaining notes are on the crystal's structure and ground state.", "The gap in r²SCAN is typically 20 to 30% too narrow, by our tests."], "structure": {"cell": {"a": 5.336, "b": 8.216, "c": 13.218, "alpha": 88.82, "beta": 87.53, "gamma": 72.7}, "sites": [["Lu", "2i", 0.0946, 0.2312, 0.3798], ["Lu", "2i", 0.2349, 0.2247, 0.8739], ["Te", "2i", 0.4473, 0.5739, 0.365], ["Te", "2i", 0.458, 0.4451, 0.1169], ["S", "2i", 0.1126, 0.0845, 0.1265], ["S", "2i", 0.2693, 0.0764, 0.6211], ["O", "2i", 0.0479, 0.1901, 0.2191], ["O", "2i", 0.1078, 0.9813, 0.8938], ["O", "2i", 0.1278, 0.5889, 0.133], ["O", "2i", 0.1479, 0.1633, 0.7151], ["O", "2i", 0.1543, 0.1973, 0.0433], ["O", "2i", 0.1545, 0.9414, 0.596], ["O", "2i", 0.2165, 0.207, 0.5389], ["O", "2i", 0.254, 0.5647, 0.5754], ["O", "2i", 0.3091, 0.4013, 0.332], ["O", "2i", 0.3547, 0.9434, 0.1401], ["O", "2i", 0.3904, 0.4055, 0.9617], ["O", "2i", 0.409, 0.4182, 0.7718], ["O", "2i", 0.4451, 0.994, 0.3682]], "relaxed_in": "r²SCAN", "starting_structure": "a measured one from the Crystallography Open Database"}, "values": {"refractive_index_at_long_wavelengths": 1.8, "electronic_permittivity": 3.22, "refractive_index_at_589_nm": 1.82, "refractive_index_at_589_nm_by_polarisation": {"at 30° from b": 1.77, "at 17° from a": 1.83, "at 10° from c": 1.87}, "birefringence_at_long_wavelengths": 0.09, "birefringence_at_589_nm": 0.102, "abbe_number": 41, "onset_of_direct_absorption_at_1_per_μm_eV": 5.28, "onset_above_band_gap_eV": 0.1, "onset_of_direct_absorption_at_10_per_μm_eV": 5.4, "direct_absorption_at_589_nm_per_μm": 0, "efficiency_of_an_ideal_solar_cell_0.5_μm_thick_by_direct_absorption_percent": 0.0}, "ground_state": {"method": "r²SCAN", "program": "dft", "energy_above_hull_meV_per_atom": 0, "magnetic_order": "none"}, "notes_on_the_results": {"notes": ["Every transition is moved up by 0.92 eV, which makes the least direct gap 5.18 eV, as in HSE06. That is also its band gap.", "The transition across r²SCAN's least direct gap, at a point near k = (0.44, 0.29, −0.02), is weak: its Kane energy 2|p|²/m is 0.03 eV, as a mean over polarisations. The first transition at that point whose mean Kane energy is 1 eV or more lies 1.14 eV higher.", "Some polarisation reaches 1 per μm at 5.24 eV, and at 5.66 eV all of them do, a spread of 0.43 eV. The first polarisation lies at 13° from c and the last nearly perpendicular to the ac plane, 80° apart.", "Up to 12 eV, the mean ε₂, smoothed by 0.1 eV, has peaks of 2.7 at 6.8 eV, 3.6 at 9.2 eV and 3.8 at 11.2 eV.", "The onsets share the error of HSE06's gap. In our tests on crystals other than halides to which it gave 4 to 6 eV, HSE06 missed 14 measured band gaps by 0.4 eV on average, nearly always too narrow, and 28 edges of absorption by as much, either way."]}, "run_times": {"this_property": ["HSE06 single point with band energies (38 atoms, 16 k-points, bands at 7 k-points): 53 s on 32 vCPUs (Intel Xeon).", "r²SCAN single point with independent-particle optics (38 atoms, 36 k-points, 309 bands, k·p interpolation between the k-points): 90 s on 16 vCPUs (AMD EPYC).", "r²SCAN single point with independent-particle optics (38 atoms, 36 k-points, 1 k-point for the optics, 87 empty bands): 44 s on 16 vCPUs (AMD EPYC).", "Together these used 64 vCPU-minutes."]}}